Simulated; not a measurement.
{"molecule": "C2H6", "what": "The cross section and rate for the ionisation of ethane by electrons, with its polarisability, in the gas", "formula": "C2H6", "smiles": "CC", "about": "Each species is calculated as one molecule in vacuum, in its lowest form found. Molecules are chosen to fill series, and some have never been made.", "series": ["The ions of fluoroethanes, in the gas", "The ions of chloroethanes, in the gas", "The ions of alkanes, in the gas"], "method": {"structure": "The lowest form found of the neutral, a singlet, from starts that the learned potential OrbMol-v2 proposed. It was relaxed in ωB97X-D3(BJ), in PySCF.", "cross_section": "The binary-encounter-Bethe (BEB) model of Kim and Rudd (Phys. Rev. A 50, 3954), a formula with no fitted constant, on the binding and kinetic energies of Hartree–Fock orbitals from PySCF 2.15.1. Those are in def2-TZVP. The level with the largest share (98%) of the orbital that ωB97X-D3(BJ)'s ion lacks is moved to ωB97M-V's vertical ionisation energy, as is any that lies above that, and the others keep Hartree–Fock's energies, which are often too deep. The rates depend strongly on those levels, so they're rougher than the peak. It's the total over all the ions that a collision gives, but leaves out excitation followed by autoionisation. Orbitals of like energies are listed together.", "on_G₀W₀'s_levels": "The same sum, on ωB97X-D3(BJ)'s orbitals in that basis, with their binding energies from PySCF's G₀W₀ (density-fitted, by analytic continuation), and with no level moved. Each estimates a band of the photoelectron spectrum, without spin–orbit coupling, though beyond about 20 eV a real band often breaks up into satellites. Levels that DFT puts deeper than 40 eV only keep DFT's energies, and are marked so. A level's make-up is Löwdin's, in the free atoms' orbitals.", "dipole_and_polarisability": "ωB97M-V without its VV10 term, in PySCF, with all electrons in x2c-TZVPPall and diffuse functions. The polarisability is the electronic part alone, from the dipole in small static fields."}, "checks_against_measurements": ["On 13 measured peak cross sections of main-group molecules (etchants, CO2 and halides of Si, Ga, Ge and Sn), BEB on Hartree–Fock's levels is off by a mean of 1.54 Å² (20.6%), and it misses the limits that were set beforehand (20% in values, 50% in their differences, and 85% of those with the right sign). Its mean signed error is -9.8%, and its largest is 3.71 Å². Its differences between related molecules are 38% off, and 10 of the 11 that are clearly not zero have the right sign. On those 13, BEB on G₀W₀'s levels is off by 22.7%, and misses the limits too. On 7 more (alcohols, oxides of nitrogen and C2H2), which are too few to judge, the two are off by 12.5% and 20.6%, or 16.1% and 19.5% with a rough value for SiMe4.", "The rates, and the cross sections away from the peak, aren't checked.", "On 240 measured photoelectron bands up to 20 eV, of 50 small closed-shell molecules with no metal (matched in order), G₀W₀ is off by a mean of 0.24 eV (1.6%) and at most 1.0 eV, which passes the limit of 3% that was set beforehand. On 58 measured first bands of closed shells, many with heavy atoms, G₀W₀ is off by a mean of 0.15 eV (1.3%) and at most 0.5 eV, which passes the limit of 3% that was set beforehand. Radicals' aren't checked.", "On 16 measured polarisabilities (of hydrides, halides, three metallocenes and OsO4), ωB97M-V is off by a mean of 0.31 Å³ (3.6%), which passes the limit of 6% that was set beforehand, as do its trends. Its mean signed error is -2.2%, and its largest is 0.93 Å³. Its differences between related molecules are 11% off, and 23 of the 23 that are clearly not zero have the right sign."], "vertical_ionisation_energy_eV": {"ωB97M-V": 12.37, "PBE0-D3(BJ)": 12.2, "r²SCAN-D4": 12.03, "B2GP-PLYP-D3(BJ)": 12.49, "CCSD(T)": 12.71}, "Hartree–Fock_orbitals_[binding_eV,kinetic_eV,electrons]": [[13.2, 28.0, 4, "moved to the ionisation energy"], [13.9, 32.7, 2], [16.2, 24.3, 4], [22.9, 33.5, 2], [27.7, 34.5, 2], [305.1, 435.9, 4]], "BEB_cross_section_Å²": {"15 eV": 0.518, "20 eV": 1.91, "30 eV": 4.01, "50 eV": 5.76, "70 eV": 6.12, "100 eV": 5.95, "200 eV": 4.68, "500 eV": 2.72, "1000 eV": 1.64}, "its_peak": {"eV": 74, "Å²": 6.13}, "BEB_rate_coefficient_for_Maxwellian_electrons_m³_per_s": {"kT = 2 eV": {"value": 6.8e-17, "with_the_methods'_highest_and_lowest_ionisation_energies": [5.7e-17, 8e-17]}, "kT = 3 eV": {"value": 7.7e-16, "with_the_methods'_highest_and_lowest_ionisation_energies": [7e-16, 8.7e-16]}, "kT = 5 eV": {"value": 6.4e-15, "with_the_methods'_highest_and_lowest_ionisation_energies": [6e-15, 6.9e-15]}, "kT = 10 eV": {"value": 3.9e-14, "with_the_methods'_highest_and_lowest_ionisation_energies": [3.7e-14, 4e-14]}}, "on_G₀W₀'s_levels": {"G₀W₀_levels_[binding_eV,kinetic_eV,electrons,make-up]": [[12.8, 28.6, 4, "51% C 2p, 47% H 1s"], [13.2, 33.3, 2, "80% C 2p"], [15.5, 24.7, 4, "64% C 2p, 31% H 1s"], [20.8, 34.5, 2, "40% H 1s, 39% C 2s"], [24.5, 35.3, 2, "60% C 2s, 33% H 1s"], [279.1, 435.5, 4, "99% C 1s", "DFT's"]], "BEB_cross_section_Å²": {"15 eV": 0.458, "20 eV": 1.94, "30 eV": 4.18, "50 eV": 5.99, "70 eV": 6.35, "100 eV": 6.17, "200 eV": 4.84, "500 eV": 2.81, "1000 eV": 1.7}, "its_peak": {"eV": 74, "Å²": 6.36}, "BEB_rate_coefficient_for_Maxwellian_electrons_m³_per_s": {"kT = 2 eV": 6.2e-17, "kT = 3 eV": 7.5e-16, "kT = 5 eV": 6.5e-15, "kT = 10 eV": 4e-14}, "agreement": "Its first level, at 12.81 eV, is 4% above ωB97M-V's vertical ionisation energy. Its peak is 4% above that on Hartree–Fock's levels, and its rate at kT = 3 eV is 3% below theirs."}, "in_ωB97M-V": {"dipole_moment_D": 0.0, "mean_polarisability_Å³": 4.28}, "atoms_in_ωB97X-D3(BJ)_Å": "C 0.000 0.000 0.000; C 1.508 0.159 0.177; H -0.479 -0.305 0.934; H -0.463 0.938 -0.319; H -0.233 -0.757 -0.754; H 1.741 0.916 0.931; H 1.987 0.464 -0.757; H 1.971 -0.779 0.496", "run_times": ["ωB97X-D3(BJ) relaxations of a neutral species, with its vibrations, and its single points in four functionals and with spin–orbit coupling, and its ions at that structure, its Hartree–Fock orbitals and its dipole in small fields, in PySCF (8 atoms): 94 s on 4 vCPUs (AMD EPYC).", "ωB97X-D3(BJ) single points of a neutral and its cation, with the neutral's Hartree–Fock orbitals and G0W0 levels, in PySCF (8 atoms): 12 s on 4 vCPUs (AMD EPYC)."]}